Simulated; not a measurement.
{"formula": "BiSb", "space_group": "Imm2", "property": "band gap", "method": {"name": "HSE06, without phonons or spin–orbit coupling, but for the values that name the coupling", "program": "dft", "known_error": "In our tests HSE06 closed several narrow gaps, of up to 0.3 eV, and an optical one of 0.75 eV. A zero can also be false where the real crystal has a lower symmetry."}, "caution": "The crystal's structure or ground state is in some doubt; see the notes after the results.", "structure": {"cell": {"a": 4.401, "b": 6.33, "c": 4.743}, "sites": [["Bi", "2a", 0, 0, 0], ["Sb", "2b", 0, 0.5, 0.0802]], "relaxed_in": "r²SCAN+rVV10", "starting_structure": "a calculated one from the Open Quantum Materials Database"}, "values": {"band_gap_eV": 0.0, "band_gap_with_spin_orbit_eV": 0.0}, "ground_state": {"method": "r²SCAN+rVV10", "program": "dft", "energy_above_hull_meV_per_atom": 9, "band_gap_eV": 0.0, "band_gap_with_spin_orbit_eV": 0.0, "magnetic_order": "none"}, "notes_on_the_results": {"notes": ["The valence and conduction bands overlap, by at least 0.10 eV.", "When HSE06 is made self-consistent with spin–orbit coupling, any gap is still under 0.05 eV.", "The remaining notes are on the crystal's structure and ground state.", "The crystal lies 9 meV per atom above another structure of this formula, one from the Materials Project in space group R3m.", "The ground state's bands, in r²SCAN+rVV10, touch or overlap only slightly, and that functional can close a real gap."]}, "run_times": {"this_property": ["HSE06 single point with band energies (2 atoms, 6×6×6 k-mesh, bands at 9 k-points): 19 s on 16 vCPUs (Intel Xeon).", "HSE06+SOC single point with band energies (2 atoms, 6×6×6 k-mesh, bands at 3 k-points): 2.0 min on 16 vCPUs (Intel Xeon).", "Together these used 38 vCPU-minutes."]}}